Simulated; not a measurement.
{"formula": "Zr2Ir9Zn", "space_group": "P4/mmm", "property": "Bader charges", "method": {"name": "r²SCAN, with Bader's analysis of the density", "program": "our DFT code", "known_error": "In our tests on over 100 crystals, our DFT code's and VASP's mean charges of an element differed by 0.01 e in the median, and by about 0.3 e at most, in perchlorates, where our DFT code's match a calculation with all the electrons."}, "notes": ["Sites are numbered by element in the order of the structure's list, and are given only where an element's atoms differ by 0.05 e or more.", "A Bader charge is not an oxidation state: in a salt it's usually smaller, and in an alloy it also counts how the atoms share the space.", "Our own script averages the atoms' charges, and gives any maximum of the density on a bond between two like atoms of a non-metal or metalloid to those atoms.", "Electrons between the atoms, as in an electride, count as an atom's unless the density has a maximum there.", "The values leave out spin–orbit coupling."], "caution": "The crystal's structure or ground state is in some doubt; see the notes after the results.", "values": {"mean_charges_e": {"Zr": 1.86, "Ir": -0.49, "Zn": 0.72}, "charges_of_unlike_sites_e": {"Ir1": -0.25, "Ir2": -0.59, "Ir3": -0.59, "Ir4": -0.46}, "mean_basin_volumes_Å3": {"Zr": 10.8, "Ir": 16.6, "Zn": 9.4}}, "structure": {"cell": {"a": 3.939, "c": 11.631}, "sites": [["Zr", "2g", 0, 0, 0.328], ["Ir", "1c", 0.5, 0.5, 0], ["Ir", "2e", 0, 0.5, 0.5], ["Ir", "2h", 0.5, 0.5, 0.3315], ["Ir", "4i", 0, 0.5, 0.1587], ["Zn", "1a", 0, 0, 0]], "relaxed_in": "r²SCAN", "starting_structure": "a calculated one from the Alexandria database"}, "ground_state": {"method": "r²SCAN", "program": "our DFT code", "energy_above_hull_meV_per_atom": 61, "magnetic_order": "antiferromagnetic", "kind_of_order_is_decided_in_this_method": false}, "notes_on_the_results": {"notes": ["The remaining notes are on the crystal's structure and ground state.", "The magnetic order is undecided, since the lowest states are too close to rank with confidence. DFT often gives a metal weak moments that the real one lacks, so this one's may not be real.", "The moments vanish in a run with spin–orbit coupling, so the magnetic order that is given may exist only without it."]}, "run_times": {"this_property": ["Our DFT code, r²SCAN single point with Bader charges (24 atoms, 324 k-points, spin-polarised): 88 s on 16 vCPUs (Intel Xeon)."]}}